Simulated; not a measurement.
{"formula": "RuP4", "space_group": "P2_1/c", "property": "elastic stiffness", "method": {"name": "r²SCAN, from the stresses under strains of about 1% with the atoms relaxed, at 0 K", "program": "dft", "known_error": "In our tests of r²SCAN on semiconductors and insulators without moments, the bulk modulus was typically 6% from the measured one (167 crystals), and the shear modulus 4%, mostly too high (57)."}, "notes": ["The constants are the independent ones, in Voigt's notation, with x along a and y in the plane of a and b.", "The first three moduli are a polycrystal's, as Hill's means of Reuss's and Voigt's bounds, and they give the sound speeds and the Debye temperature. The hydrostatic bulk modulus is a single crystal's, in the limit of zero pressure. The minimum conductivity is Cahill's estimate of what vibrations alone would carry in the same solid fully disordered, at high temperature, and isn't the crystal's.", "An elastically stable crystal can still have unstable vibrations."], "caution": "The crystal's structure or ground state is in some doubt; see the notes after the results.", "values": {"bulk_modulus_GPa": 157, "shear_modulus_GPa": 115, "young_modulus_GPa": 277, "poisson_ratio": 0.21, "elastically_stable": true, "elastic_constants_GPa": {"C11": 264, "C12": 94.0, "C13": 102, "C22": 272, "C23": 98.4, "C33": 295, "C44": 140, "C55": 136, "C66": 139, "C15": 0.9, "C25": 14.7, "C35": -25.0, "C46": 22.1}, "density_g_per_cm3": 4.82, "hydrostatic_bulk_modulus_GPa": 157, "bulk_modulus_bounds_GPa": [157, 158], "shear_modulus_bounds_GPa": [111, 119], "universal_anisotropy_index": 0.36, "bulk_over_shear_modulus": 1.37, "young_moduli_along_x_y_z_GPa": [213, 220, 233], "linear_compressibilities_along_x_y_z_per_TPa": [2.28, 2.2, 1.87], "longitudinal_sound_speed_km_per_s": 8.03, "transverse_sound_speed_km_per_s": 4.88, "mean_sound_speed_km_per_s": 5.39, "debye_temperature_K": 644, "minimum_lattice_thermal_conductivity_W_per_m_K": 1.6}, "measured": ["Measured: density 4.86 g/cm³ (r (CdP4 type), 298 K, X-ray density)."], "structure": {"cell": {"a": 4.703, "b": 4.691, "c": 7.122, "beta": 99.49}, "sites": [["Ru", "2a", 0, 0, 0], ["P", "4e", 0.2151, 0.1911, 0.7485], ["P", "4e", 0.3797, 0.6493, 0.0888]], "relaxed_in": "r²SCAN", "starting_structure": "a calculated one from the Materials Project"}, "ground_state": {"method": "r²SCAN", "program": "dft", "energy_above_hull_meV_per_atom": 17, "magnetic_order": "none"}, "notes_on_the_results": {"notes": ["The remaining notes are on the crystal's structure and ground state.", "The crystal lies 17 meV per atom above another structure of this formula, a measured one (COD 1534314) in space group P-1.", "At its size, the gap in r²SCAN is typically 20 to 40% too narrow, by our tests, and can be under half the real one."]}, "run_times": {"this_property": ["r²SCAN relaxation in a fixed cell for the elastic constants, 8 runs (10 atoms, 350 k-points, 4 steps): 9 to 24 s each on 16 vCPUs (AMD EPYC), summing to 2.3 min."]}}